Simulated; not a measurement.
{"formula": "C4H2F2N2O3", "space_group": "P2_12_12_1", "property": "band gap", "method": {"name": "HSE06, without phonons or spin–orbit coupling, but for the values that name the coupling", "program": "dft", "known_error": "In our tests on crystals of molecules or rare-gas atoms, HSE06's gap was 2 to 4.6 eV narrower than our G₀W₀'s and 3.8 narrower than one measured band gap, though 0.3 above one edge of absorption."}, "notes": ["HSE06's band edges were sought on its k-mesh, at points where the ground state's bands lie at or near their edges, and where its own levels pointed to a narrower gap. So a place that symmetry doesn't fix is usually taken from those bands, and is only rough.", "Coordinates of k are in the reciprocal axes of the conventional cell."], "structure": {"cell": {"a": 6.437, "b": 7.722, "c": 10.728}, "sites": [["C", "4a", 0.001, 0.1627, 0.0757], ["C", "4a", 0.1514, 0.2028, 0.1825], ["C", "4a", 0.1519, 0.9079, 0.6893], ["C", "4a", 0.1786, 0.884, 0.0507], ["H", "4a", 0.0494, 0.1512, 0.6444], ["H", "4a", 0.0961, 0.454, 0.5281], ["O", "4a", 0.0025, 0.8622, 0.7497], ["O", "4a", 0.1317, 0.7661, 0.454], ["O", "4a", 0.1827, 0.7427, 0.0012], ["N", "4a", 0.019, 1.0001, 0.0281], ["N", "4a", 0.1668, 0.0638, 0.6315], ["F", "4a", 0.0425, 0.1667, 0.2893], ["F", "4a", 0.1996, 0.3712, 0.1851]], "relaxed_in": "r²SCAN+rVV10", "starting_structure": "a measured one from the Crystallography Open Database"}, "values": {"band_gap_eV": 5.02, "gap_type": "indirect, but nearly direct", "valence_top_at": "Γ", "conduction_bottom_at": "near k = (0, 0.33, 0)", "least_direct_gap_eV": 5.04, "least_direct_gap_at": "Γ", "band_gap_with_spin_orbit_eV": 5.02}, "ground_state": {"method": "r²SCAN+rVV10", "program": "dft", "energy_above_hull_meV_per_atom": 155, "band_gap_eV": 3.69, "magnetic_order": "none"}, "notes_on_the_results": {"notes": ["At their nearest, the two edges' k-points lie 0.27 Å⁻¹ apart.", "Spin–orbit coupling doesn't change the gap in r²SCAN on this structure, and so is taken not to change HSE06's.", "The remaining notes are on the crystal's structure and ground state.", "Its volume ends 7% smaller than in the measured structure from which it began. The calculation leaves out thermal and zero-point expansion."]}, "run_times": {"this_property": ["HSE06 single point with band energies (52 atoms, 12 k-points, bands at 2 k-points): 3.0 min on 16 vCPUs (AMD EPYC).", "r²SCAN single point (52 atoms, 24 k-points): 14 s on 4 vCPUs (AMD EPYC).", "r²SCAN single point (52 atoms, 72 k-points): 21 s on 16 vCPUs (Intel Xeon).", "r²SCAN single point with band energies, 2 runs (52 atoms, 24 k-points): 28 s (bands at 22 k-points) and 43 s (bands at 42 k-points) on 16 vCPUs (Intel Xeon).", "r²SCAN+SOC single point with band energies (52 atoms, 24 k-points, with a search for the band edges): 31 min on 16 vCPUs (AMD EPYC).", "Together these used 9.5 vCPU-hours.", "Of these, the runs added for a study of the band edges with spin–orbit coupling used 8.7 vCPU-hours."]}}